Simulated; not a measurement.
{"property": "adsorption energy", "adsorbate": "CF4", "adsorbate_name": "carbon tetrafluoride", "adsorbate_formula": "CF4", "surface": "TiN(111), with a full layer of O in the places of the next N", "series": ["Adsorption of the fluorocarbons on TiN(111), with a full layer of O in the places of the next N, changing the carbon frame", "Adsorption of the compounds MF4 on TiN(111), with a full layer of O in the places of the next N, changing the central atom M", "Adsorption of CF4 on TiN(111), changing how the surface is ended"], "definition": "The energy of the slab with one adsorbate, less those of the relaxed clean slab and the free adsorbate, so that a negative one means binding. It has no zero-point, thermal or spin–orbit term.", "method": "Plane-wave PAW DFT, with a dipole correction and Gaussian smearing of 0.2 eV, extrapolated to none. r²SCAN+rVV10 relaxed the slabs at a cutoff of 570 eV with a shifted 2×2 mesh, and their energies are single points with a shifted 3×3 mesh. rev-vdW-DF2 and vdW-DF2 each relaxed the lowest structure and its references again, with no search of its own (so a looser form may be lower in it) and with the slab scaled to its own lattice, at 510 eV (570 for vdW-DF2). The free adsorbate is in a box, at Γ with 0.01 eV of smearing. The DFT code's cutoffs are the middle of a smooth edge, and its single points have its search for lower electronic states. The slab's runs have no spin.", "slab": "The slab was cut from the bulk crystal, with 7 atomic layers, of which 4 are Ti. The lowest 3 are held at the bulk's places. A held layer of O covers its back. Its cell has 48 Ti, 36 N and 24 O, and one adsorbate on one side, which is 1.08 per nm².", "search": "The learned potential PET-MAD with D3 and another learned potential proposed poses from 208 starts and 48 further moves. DFT took a few steps in 10 trials, and went on to relax 4. The search was for the whole molecule, and didn't look for its reactions, whose products may lie much lower. Starts were put in contact, so a barrier may lie between the gas and a structure here.", "known_errors": "This sort of face wasn't checked against measurements. On others r²SCAN+rVV10 mostly bound small adsorbates too strongly, with mean errors of 23% for atoms, radicals and CO on bare metals, 31% for other molecules there and 41% on bare conducting compounds. Against the RPA on its own structures, on Cu, Ru, Mo and TiN, r²SCAN+rVV10 bound molecules more strongly by 0.42 eV on average (44%, in 38 cases), and atoms and radicals by 0.45 eV (12%, in 17). rev-vdW-DF2 did so by 21% and 13%. In 70 random cases, two searches that were at least as thorough as this one differed by over 0.05 eV in five (by up to 1.2 eV, or about 50%), and in a sixth only one of them found a minimum with the molecule whole. So a lower structure is missed in a few per cent or more. In 25 cases, 1.3 to 2 times the area moved the energy by 0.02 eV on average (1%), and 0.19 at most. On ten metallic faces two more held layers moved CO's and O's energies by 0.06 eV on average (2%), and by 0.13 at most.", "notes": ["The full, ordered layer is an idealised ending."], "adsorption_energy_eV": {"r²SCAN+rVV10": -0.24, "rev-vdW-DF2": -0.17, "vdW-DF2": -0.2}, "agreement": "The 3 functionals agree on the sign. They span 0.07 eV, or 29% of r²SCAN+rVV10's value.", "in_r²SCAN+rVV10": {"geometry": {"about": "A bond here is a distance within 0.4 Å of the sum of two covalent radii, or 0.3 Å with H.", "binding": "No atom of it is within bonding distance of the surface, and it has no ordinary hydrogen bond.", "pair_that_comes_nearest_to_a_bond_ang": {"adsorbate F to surface Ti": 3.64}, "height_of_its_lowest_F_over_the_outermost_O_ang": 2.62, "its_most_changed_bonds_free_and_adsorbed_ang": {"C–F": [[1.324, 1.325], [1.324, 1.325], [1.324, 1.325], [1.324, 1.324]]}, "largest_move_in_the_slab_but_for_H_ang": {"O": 0.01}, "shortest_distance_to_its_periodic_images_ang": 8.19}, "parts_of_the_energy_eV": {"straining_the_slab": 0.0, "straining_the_adsorbate": 0.0, "joining_the_two_in_those_shapes": -0.24}, "rVV10's_term_within_the_whole_eV": -0.18, "bader_charges_e": {"net_on_the_adsorbate's_atoms": -0.01}, "dipole_of_the_free_adsorbate_debye": 0.0, "work_function_clean_and_covered_eV": [5.64, 5.62], "d_band_centre_of_the_clean_site_from_the_fermi_level_eV": {"Ti": 0.69}, "vibrations": {"about": "Harmonic and unscaled. The slab is fixed. Modes against the surface are rough, and those under 100 cm⁻¹ aren't listed.", "free_per_cm": [1242, 1238, 1238, 901, 623, 623, 623, 429, 429], "adsorbed_per_cm": [1240, 1227, 1227, 899, 622, 622, 621, 430, 430], "change_of_zero_point_energy_on_adsorption_eV": 0.01}, "structure": {"about": "In Å, from the slab's nearest atom, with z along the outward normal.", "cell_ang": [[10.347, 0.0, 0.0], [-5.174, 8.961, 0.0], [0.0, 0.0, 26.0]], "adsorbate": ["C 0.02 0.00 3.08", "F 0.03 0.00 4.40", "F -1.11 0.54 2.65", "F 1.05 0.70 2.63", "F 0.11 -1.25 2.64"], "nearest_atoms_of_the_slab": ["O 0.00 0.00 0.00", "O 2.59 1.49 0.01", "O 0.00 -2.99 0.01", "O -2.59 1.49 0.01", "O 2.59 -1.49 0.01", "O 0.00 2.99 0.01", "Ti 0.87 1.51 -0.92", "O -2.58 -1.49 0.01", "Ti 0.87 -1.49 -0.92", "Ti -1.72 0.01 -0.92"]}}, "as_the_other_functionals_relaxed_it": {"rev-vdW-DF2": {"lattice_longer_by_percent": 0.1, "distance_from_its_F_to_Ti_ang": 3.79}, "vdW-DF2": {"lattice_longer_by_percent": 2.5, "distance_from_its_F_to_Ti_ang": 3.75}}, "orbital_levels_from_the_vacuum_eV": {"about": "An empty level within 1.2 eV of the vacuum is left out.", "r²SCAN+rVV10": {"free_adsorbate": {"highest_filled": -10.92}}}, "runs_below": "They are those on the slab with its adsorbate, and any that ran out of memory. The references' had like inputs, and are left out with their warnings. The first steps were stopped after six on purpose, which the DFT code can call a failure.", "run_times": ["relaxations with a learned potential, and not DFT (113 atoms): 26 s on one shared H100.", "search for poses with the learned potential PET-MAD-S 1.6.0 and D3 (113 atoms): 1,136 s on 16 vCPUs (AMD EPYC).", "r²SCAN+rVV10 first steps from several poses in the DFT code, 3 runs (113 atoms): 398 to 2,069 s each on 8 vCPUs (Intel Xeon).", "r²SCAN+rVV10 relaxation, 2 runs (113 atoms): 142 to 455 s each on 8 vCPUs (Intel Xeon).", "r²SCAN+rVV10 forces at displaced structures, for vibrations, in the DFT code (113 atoms): 1,654 s on 8 vCPUs (AMD EPYC).", "r²SCAN+rVV10 single point, 3 runs (113 atoms): 342 to 523 s each on 8 vCPUs (AMD EPYC).", "rev-vdW-DF2 relaxation (113 atoms): 423 s on 8 vCPUs (AMD EPYC).", "rev-vdW-DF2 single point (113 atoms): 89 s on 8 vCPUs (AMD EPYC).", "vdW-DF2 relaxation (113 atoms): 427 s on 8 vCPUs (Intel Xeon).", "vdW-DF2 single point (113 atoms): 134 s on 8 vCPUs (AMD EPYC)."]}